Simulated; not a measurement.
{"formula": "K2AgAuH6", "space_group": "I4/mmm", "property": "effective masses", "method": {"name": "r²SCAN without spin–orbit coupling or phonons, as the bare bands' conductivity masses, averaged over each edge's carriers at 300 K", "program": "The DFT code and BoltzTraP2 26.3.1", "known_error": "In our tests against HSE06 with spin–orbit coupling, r²SCAN's mean masses were 8% off for the electrons of 12 semiconductors and 13% off for the holes of nine, which were mostly too light."}, "notes": ["A carrier's mass is the harmonic mean over directions.", "The distance to the next band is the least at one k-point, among the states within 0.1 eV of the edge.", "Spin–orbit coupling on its heavy atoms can change the masses markedly.", "Coordinates of k are in the reciprocal axes of the conventional cell.", "The remaining notes are on the crystal's structure and ground state.", "The gap in r²SCAN is typically 20 to 30% too narrow, by our tests."], "structure": {"cell": {"a": 5.699, "c": 8.814}, "sites": [["K", "4d", 0, 0.5, 0.25], ["Ag", "2a", 0, 0, 0], ["Au", "2b", 0, 0, 0.5], ["H", "4e", 0, 0, 0.1944], ["H", "8h", 0.2945, 0.2945, 0]], "relaxed_in": "r²SCAN", "starting_structure": "a calculated one, made by putting other elements into a structure from the Materials Project or the Crystallography Open Database and relaxing it with the learned potential PET-OMat"}, "values": {"electron_mass_mₑ": 0.54, "electron_masses_by_direction_mₑ": {"in the ab plane": 0.4, "along c": 1.9}, "electron_density_of_states_mass_mₑ": 4.0, "effective_density_of_conduction_states_at_300_K_per_cm3": 2e+20, "conduction_bottom_at": "near k = (0.49, 0, 0)", "distance_to_the_next_conduction_band_eV": 1.18, "hole_mass_mₑ": 0.31, "hole_masses_by_direction_mₑ": {"in the ab plane": 0.24, "along c": 0.69}, "hole_density_of_states_mass_mₑ": 0.87, "effective_density_of_valence_states_at_300_K_per_cm3": 2e+19, "valence_top_at": "near k = (0.4, 0, 0)", "distance_to_the_next_valence_band_eV": 1.89}, "ground_state": {"method": "r²SCAN", "program": "dft", "energy_above_hull_meV_per_atom": 17, "magnetic_order": "none"}, "run_times": {"this_property": ["r²SCAN single point with band energies, 2 runs (10 atoms, 75 k-points): 7 s (bands at 48 k-points) and 7 s (bands at 1 k-point) on 4 vCPUs (AMD EPYC).", "r²SCAN single point with band energies, 5 runs (10 atoms, 75 k-points): from 5 s (bands at 261 k-points) to 8 s (bands at 215 k-points) on 16 vCPUs, summing to 33 s.", "BoltzTraP2, band interpolation and Boltzmann transport (10 atoms, 2 bands, 753 irreducible k-points): 31 s on 4 vCPUs (AMD EPYC).", "Together these used 12 vCPU-minutes."]}}